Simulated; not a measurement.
{"formula": "Mg4RhZn", "space_group": "I4/mcm", "property": "plasma frequency and Fermi velocity", "method": {"name": "r²SCAN", "program": "The DFT code and BoltzTraP2 26.3.1", "known_error": "In our tests on 28 metals, its plasma frequencies missed the measured ones by 13% in the median and were mostly too high, most of all in the magnets Fe and FeSn, at 1.7 and 2.6 times the measured."}, "notes": ["BoltzTraP2 interpolated the bands from 11788 irreducible k-points. The sums over the Fermi surface are at 300 K, without spin–orbit coupling. The plasma frequency is Drude's, unscreened. All electrons are taken to have one mean free path λ, which isn't calculated. Correlations that make electrons heavier are left out."], "values": {"plasma_frequency_eV": 6.07, "rms_fermi_velocity_1e5_m_per_s": 7.98, "resistivity_times_mean_free_path_1e-16_ohm_m2": 11.2, "lowest_plasma_frequency_eV": 5.43, "highest_plasma_frequency_eV": 6.36, "resistivity_times_mean_free_path_along_best_axis_1e-16_ohm_m2": 10.6, "resistivity_times_mean_free_path_along_worst_axis_1e-16_ohm_m2": 12.6}, "structure": {"cell": {"a": 6.42, "c": 11.094}, "sites": [["Mg", "16l", 0.1751, 0.6751, 0.1369], ["Rh", "4a", 0, 0, 0.25], ["Zn", "4c", 0, 0, 0]], "relaxed_in": "r²SCAN", "starting_structure": "a calculated one from the Alexandria database"}, "ground_state": {"method": "r²SCAN", "program": "dft", "energy_above_hull_meV_per_atom": 62, "magnetic_order": "none"}, "notes_on_the_results": {"notes": ["The plasma frequency is 6.36 eV in the ab plane and 5.43 along c, with a root mean square of 6.07. On their own k-mesh, these sums have 0.42 states per eV and atom at the Fermi level.", "The resistivity times λ is 10.6 × 10⁻¹⁶ Ω m² in the ab plane and 12.6 along c, with a harmonic mean of 11.2."]}, "run_times": {"this_property": ["r²SCAN single point with band energies (12 atoms, 200 k-points, bands at 39 k-points): 12 s on 4 vCPUs (AMD EPYC).", "r²SCAN single point with band energies, 20 runs (12 atoms, 200 k-points): from 9 s (bands at 102 k-points) to 48 s (bands at 1,684 k-points) on 16 vCPUs (AMD EPYC), summing to 10 min.", "BoltzTraP2, band interpolation and Boltzmann transport, 5 runs (12 atoms, 7 bands): from 8 s (39 irreducible k-points) to 23 s (1,452 irreducible k-points) on 4 vCPUs (AMD EPYC), summing to 63 s.", "BoltzTraP2, band interpolation and Boltzmann transport, 2 runs (12 atoms, 7 bands): 2.1 min (4,408 irreducible k-points) and 12 min (11,788 irreducible k-points) on 32 vCPUs.", "Together these used 10 vCPU-hours."]}}